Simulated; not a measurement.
{"formula": "Pb2SmAl3O8", "space_group": "Pn-3m", "property": "point defect", "of": {"defect": "Tl on Pb's site"}, "method": {"name": "DD-RSH-CAM supercell at one k-point, with the atoms held where r²SCAN left them after a search in PBEsol, and corrected for its size", "program": "VASP 6.6.1, with our DFT code for the band gap and the permittivities, and pydefect 0.10.1 for the correction", "known_error": "Four deep acceptors' levels were 0.4 to 1.2 eV deeper than measured."}, "notes": ["Charges from +1 to −1 were calculated, in a supercell of 56 atoms whose images lie 9.5 Å apart. There, at one mean-value k-point, away from Γ, VASP relaxed nine defect structures with PBEsol, and then, with r²SCAN, the best at each charge that the defect held. A relaxation stops, often at its first step in the second functional, once it is predicted to gain under 4 meV more in the first or 8 meV in the second, and that gain is counted. One that runs out of steps may have up to 50 meV left. The size correction (after Kumagai and Oba) uses a static permittivity of 14.6.", "VASP then ran DD-RSH-CAM on three of the defect's structures and on the perfect cell, with the atoms held. Those are the states that were stable in r²SCAN or might become so, and the hybrid hasn't tested any other charge. The valence-band top is the perfect cell's highest level, moved by r²SCAN's step from its k-point to the true top, and the gap of 5.3 eV is DD-RSH-CAM's by our DFT code. These values leave out spin–orbit coupling, which narrows the ground state's gap by 0.46 eV. The 4f electrons of Sm are held in the core, so any band edge, level or trapping that they would bring is left out. DD-RSH-CAM's share of exact exchange falls from 100% at short range to 28% at long range, which is the inverse of the crystal's electronic permittivity, and is half way between at 0.4 Å.", "Only the nearest neighbours are listed, so longer bonds may be left out.", "The remaining notes are on the crystal's structure and ground state.", "Sm is calculated as trivalent, with its 4f electrons held in the core, so their moment and levels are left out. Its PAW file is pslibrary's, regenerated with an added f projector that was set by agreement with VASP.", "Sm's empty 4f level may really lie below the conduction band, and narrow the gap.", "The gap in r²SCAN is usually too narrow, unless a real 4f level lies inside it.", "With spin–orbit coupling a gap in r²SCAN is usually too narrow, so it needn't be nearer the real one than the gap without.", "The ground state's values with spin–orbit coupling are our DFT code's without it, plus the changes that VASP finds in r²SCAN, since our DFT code can't add it with our PAW files that hold 4f electrons in the core."], "caution": "Some of these results are doubtful; see the notes after them.", "structure": {"origin_choice": 2, "cell": {"a": 9.506}, "sites": [["Pb", "8e", 0.3832, 0.3832, 0.3832], ["Sm", "4b", 0, 0, 0], ["Al", "12f", 0.5, 0.25, 0.75], ["O", "8e", 0.1404, 0.1404, 0.1404], ["O", "24k", 0.0928, 0.0928, 0.7642]], "relaxed_in": "r²SCAN", "starting_structure": "a measured one from the Crystallography Open Database"}, "values": {"host_band_gap_eV": 5.26, "stable_charges": [1, 0, -1], "transition_levels": [{"charges": "+1/0", "above_valence_band_eV": 1.87, "below_conduction_band_eV": 3.39}, {"charges": "0/-1", "above_valence_band_eV": 1.87, "below_conduction_band_eV": 3.38}]}, "ground_state": {"method": "r²SCAN", "program": "our DFT code", "energy_above_hull_meV_per_atom": 18, "magnetic_order_without_4f_moments": "none"}, "notes_on_the_results": {"notes": ["The perfect crystal gains by a distortion that a defect or a carrier set off in another calculation, so it is probably unstable at 0 K, and these numbers are for the undistorted form.", "As the Fermi level rises through the gap, the defect's charge goes from +1 to 0, then −1. (+1/0) lies 1.87 eV above the valence-band top and 3.39 eV below the conduction-band bottom. (0/−1) lies 1.87 eV above the valence-band top and 3.38 eV below the conduction-band bottom.", "Counting from the valence-band top, the study from r²SCAN's energies, in HSE06's gap of 4.1 eV, has (+1/−1) at 1.27 eV. That puts (+1/−1) 2.80 eV below HSE06's conduction-band bottom.", "At a charge of −1, it has 6 O at 2.66 to 3.12 Å, where Pb had 6 O at 2.33 to 3.15 Å. At a charge of 0, with one unpaired electron and 41% of the atoms' spin on one Tl, it has 6 O at 2.43 to 2.85 Å, where Pb had 3 O at 2.33 Å. At a charge of +1, it has 6 O at 2.32 to 2.52 Å, where Pb had 3 O at 2.33 Å.", "At a charge of +1 at least one starting structure didn't settle, or rearranged the whole cell, and is left out. Spin–orbit coupling is left out, and could move a level in the 6p shell of Tl by half an eV or more, though hardly one in its 6s shell.", "The charge 0 is stable by only 0.01 eV, which is within this method's error, so it may not be stable at all. In our tests on nine oxides of Zn, Cd or main-group metals, DD-RSH-CAM's gap was always wider than the measured one, by 0.7 eV on average. So this gap may be too wide, and levels may lie nearer one edge or both than is given.", "The remaining notes are on the crystal's structure and ground state.", "The ground state's band edges weren't searched for again with spin–orbit coupling, so its gap with that may be too wide."]}, "run_times": {"this_property": ["Our DFT code, r²SCAN DFPT permittivity and Born charges with their ground state (56 atoms, 3×3×3 k-mesh): 2.5 min on 16 vCPUs (AMD EPYC).", "Our DFT code, RPA@r²SCAN dielectric matrix at one q-point with its ground state (56 atoms, 1 k-point, 3,584 empty bands, 100 eV screening cutoff): 3.6 min on 16 vCPUs (Intel Xeon).", "Our DFT code, DD-RSH-CAM single point (56 atoms, 2×2×2 k-mesh): 90 s on 32 vCPUs (AMD EPYC).", "Our DFT code, DD-RSH-CAM's screened stand-in single point with band energies (56 atoms, 2×2×2 k-mesh, bands at 1 k-point): 2.3 min on 32 vCPUs (AMD EPYC).", "Our DFT code, r²SCAN single point (56 atoms, 3×3×3 k-mesh): 30 s on 4 vCPUs (Intel Xeon).", "Our DFT code, HSE06 single point with band energies (56 atoms, 2×2×2 k-mesh, bands at 1 k-point): 3.1 min on 32 vCPUs (Intel Xeon).", "Our DFT code, r²SCAN single point with band energies (56 atoms, 3×3×3 k-mesh, bands at 4 k-points): 13 s on 16 vCPUs (Intel Xeon).", "Our DFT code, r²SCAN DFPT Γ-point phonons, permittivity and Born charges with their ground state (56 atoms, 3×3×3 k-mesh): 25 min on 16 vCPUs (AMD EPYC).", "pydefect, finite-size charge corrections, 10 runs: 1 to 2 s each on 4 vCPUs (AMD EPYC), summing to 19 s.", "Its runs, timed or not, include those on the perfect crystal, and the semilocal search for the defect's structures."]}}